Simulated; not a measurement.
{"formula": "Ti3TaN2", "space_group": "Cmcm", "property": "electric field gradients and quadrupole couplings", "method": {"name": "r²SCAN", "program": "dft", "known_error": "In our tests on 74 crystals, 83 quadrupole couplings of various elements lay typically 10% from the measured ones, and within 25% four times in five, though small ones can be far off."}, "notes": ["The gradients are for atoms at rest. Vzz is the tensor's principal value of largest size. A coupling is the size of eQVzz/h, for the isotope's tabulated quadrupole moment Q (Stone, IAEA, INDC(NDS)-0833, 2021). A site's number counts its element's sites in the structure's order.", "Spin–orbit coupling is left out, which can move the gradients at and beside Ta. In our tests it moved some heavy elements' by next to nothing, and Bi's in Bi₂Se₃ by over half."], "caution": "Some of these results are doubtful; see the notes after them.", "values": {"sites": {"Ti1": {"Vzz_1e21_V_per_m2": 5.37, "asymmetry": 0.6, "isotope": "49Ti", "quadrupole_coupling_size_MHz": 32.0, "highest_NQR_line_MHz": 6.61}, "Ti2": {"Vzz_1e21_V_per_m2": 4.53, "asymmetry": 0.62, "isotope": "49Ti", "quadrupole_coupling_size_MHz": 27.1, "highest_NQR_line_MHz": 5.57}, "Ta": {"Vzz_1e21_V_per_m2": 26.0, "asymmetry": 0.68, "isotope": "181Ta", "quadrupole_coupling_size_MHz": 1992, "highest_NQR_line_MHz": 406}, "N1": {"Vzz_1e21_V_per_m2": 0.36, "asymmetry": 0.31, "Vzz_axis": "towards a neighbouring Ti", "isotope": "14N", "quadrupole_coupling_size_MHz": 0.179, "highest_NQR_line_MHz": 0.148}, "N2": {"Vzz_1e21_V_per_m2": 0.19, "asymmetry": 0.07, "Vzz_axis": "along a", "isotope": "14N", "quadrupole_coupling_size_MHz": 0.095, "highest_NQR_line_MHz": 0.073}}}, "structure": {"cell": {"a": 6.987, "b": 7.094, "c": 6.086}, "sites": [["Ti", "4c", 0, 0.2078, 0.25], ["Ti", "8e", 0.2976, 0, 0], ["Ta", "4c", 0, 0.795, 0.25], ["N", "4a", 0, 0, 0], ["N", "4c", 0, 0.4983, 0.25]], "relaxed_in": "r²SCAN", "starting_structure": "a calculated one from the Alexandria database"}, "ground_state": {"method": "r²SCAN", "program": "dft", "energy_above_hull_meV_per_atom": 64, "magnetic_order": "none"}, "notes_on_the_results": {"notes": ["By Löwdin's projections, N1's p orbital along the axis of Vzz holds 1.41 electrons, and the two across it 1.41 each on average; N2's p orbital along the axis of Vzz holds 1.41 electrons, and the two across it 1.41 each on average. These counts move charge from anions to cations, so they compare only between sites with like neighbours, and to about 0.03 electron. In our tests an imbalance of under 0.2 electron followed the gradient poorly.", "At Ti1, Ti2 and Ta, a coarser mesh of k-points may change the gradient by up to a quarter, or by 0.04 × 10²¹ V/m² where it is small."]}, "run_times": {"this_property": ["r²SCAN single point with electric field gradients (12 atoms, 1,296 k-points): 11 s on 16 vCPUs (AMD EPYC).", "r²SCAN single point with electric field gradients (12 atoms, 576 k-points): 25 s on 4 vCPUs (AMD EPYC).", "r²SCAN single point (12 atoms, 576 k-points): 30 s on 4 vCPUs (AMD EPYC).", "Together these used 6.6 vCPU-minutes."]}}